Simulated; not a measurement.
{"formula": "LaCoGa3", "space_group": "I4mm", "property": "orbital make-up of the electronic states", "method": {"name": "r²SCAN, with Löwdin's projections of the states", "program": "our DFT code", "known_error": "In our tests on 61 crystals, our DFT code and VASP agreed within 0.05 eV on a centre and 1 point on a share nine times in ten, but another choice of orbitals often changes a share by 10 to 60% of itself, and typically moves a centre by 0.1 eV, or by 0.3 for an early metal's d and 0.7 for a metal's p."}, "notes": ["Our DFT code projects the states on free atoms' orbitals, made orthogonal by Löwdin's method, and our own script averages over energy, so counts and shares are approximate.", "A shell's centre is the mean energy of the middle 80% of its filled states, over all its element's atoms, and its marks are the means around their 10% and 90% points. Its count includes its share of the bonds, so a formally empty shell has one too.", "Energies are from the Fermi level, and states are counted down to −12 eV, or −17 for La 5d, Ga 4s and Ga 4p. A shell may have gaps between its marks, so its centre is a mean and needn't be a level. Weight in a distant band can pull a mark far out, and the centre too.", "Densities of states are of both spins, and are converged to about 5%, except beside narrow peaks and in dips. Those at the Fermi level are averaged over about 0.1 eV, so beside a steep edge they take in its tail.", "The rest of the states lies in shells that aren't named, such as most elements' outer s, or in no orbital, as between the atoms. Most metals' empty p shells aren't projected on, so their neighbours' counts and shares take in part of that weight.", "The d shell of La is wide enough to take in part of the neighbours' states, so its weight in the filled states and at the Fermi level can be too high.", "The f shell of La is empty in the free atom, so its count is mixed in from other states, and its weight in the filled states and at the Fermi level depends much on the projection.", "The remaining notes are on the crystal's structure and ground state.", "r²SCAN puts the magnetic metals Cr, Fe and Co too low in energy beside many of their compounds, so one that has been made can seem unstable, most of all where that element is among its competing phases.", "r²SCAN can give a metal moments that are too large, or that the real one lacks, and can choose the wrong order."], "values": {"filled_shells": {"La 5d": {"electrons_per_atom": 2.2, "centre_eV": -2.36, "lower_mark_eV": -6.7, "upper_mark_eV": -0.4}, "La 4f": {"electrons_per_atom": 0.2, "centre_eV": -1.43, "lower_mark_eV": -4.5, "upper_mark_eV": -0.2}, "Co 3d": {"electrons_per_atom": 7.8, "centre_eV": -1.79, "lower_mark_eV": -3.2, "upper_mark_eV": -0.6}, "Ga 4s": {"electrons_per_atom": 1.1, "centre_eV": -6.25, "lower_mark_eV": -9.3, "upper_mark_eV": -2.5}, "Ga 4p": {"electrons_per_atom": 2.1, "centre_eV": -3.03, "lower_mark_eV": -8.2, "upper_mark_eV": -0.6}}, "states_at_the_fermi_level_per_eV_per_atom": 0.32, "mean_states_per_eV_per_atom_in_ranges_from_the_fermi_level": {"−1.5 to 0 eV": 0.85, "−0.3 to 0 eV": 0.41, "0 to 0.3 eV": 0.39, "0 to 1.5 eV": 0.4}, "shares_at_the_fermi_level_percent": {"Ga 4p": 35, "Co 3d": 32, "La 5d": 18, "Ga 4s": 6, "La 4f": 4, "the rest": 5}, "states_at_the_fermi_level_per_eV_per_atom_of_its_element": {"La 5d": 0.29, "La 4f": 0.07, "Co 3d": 0.51, "Ga 4s": 0.032, "Ga 4p": 0.19}}, "structure": {"cell": {"a": 4.232, "c": 10.589}, "sites": [["La", "2a", 0, 0, 0], ["Co", "2a", 0, 0, 0.3763], ["Ga", "2a", 0, 0, 0.6042], ["Ga", "4b", 0, 0.5, 0.2591]], "relaxed_in": "r²SCAN", "starting_structure": "a calculated one from the Open Quantum Materials Database"}, "ground_state": {"method": "r²SCAN", "program": "our DFT code", "energy_above_hull_meV_per_atom": 66, "magnetic_order": "antiferromagnetic"}, "notes_on_the_results": {"notes": ["Within 1.5 eV of the Fermi level the density of states, per eV and atom and averaged over about 0.1 eV, is highest (1.23) at −0.85 eV. Within 1.5 eV of the Fermi level it is lowest (0.29) at +1.30 eV.", "The remaining notes are on the crystal's structure and ground state.", "Against the structure on which the magnetic orders were first compared, the lowest one's relaxation shifts atoms by up to 0.06 Å."]}, "run_times": {"this_property": ["Our DFT code, r²SCAN single point with density of states (10 atoms, 294 k-points, 1,859-point k-mesh for the density of states, spin-polarised): 2.1 min on 16 vCPUs (AMD EPYC)."]}}